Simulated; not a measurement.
{"formula": "C14H9BrOS", "space_group": "P2_1", "property": "band gap", "method": {"name": "HSE06, without phonons or spin–orbit coupling, but for the values that name the coupling", "program": "dft", "known_error": "In our tests on crystals of molecules or rare-gas atoms, HSE06's gap was 2 to 4.6 eV narrower than our G₀W₀'s and 3.8 narrower than one measured band gap, though 0.3 above one edge of absorption."}, "notes": ["HSE06's band edges were sought on its k-mesh, at points where the ground state's bands lie at or near their edges, and where its own levels pointed to a narrower gap. So a place that symmetry doesn't fix is usually taken from those bands, and is only rough.", "Coordinates of k are in the reciprocal axes of the conventional cell."], "values": {"band_gap_eV": 4.08, "gap_type": "indirect", "valence_top_at": "near k = (0, 0.43, 0)", "conduction_bottom_at": "zone-boundary point k = (0.5, 0, −0.5)", "least_direct_gap_eV": 4.18, "least_direct_gap_at": "near k = (0.5, 0.45, 0.07)", "band_gap_with_spin_orbit_eV": 4.08}, "structure": {"cell": {"a": 5.933, "b": 4.92, "c": 18.597, "beta": 91.83}, "sites": [["C", "2a", 0.0137, 0, 0.3177], ["C", "2a", 0.0303, 0.8043, 0.583], ["C", "2a", 0.0609, 0.2752, 0.8067], ["C", "2a", 0.0996, 0.1159, 0.381], ["C", "2a", 0.1518, 0.7792, 0.9462], ["C", "2a", 0.1538, 0.6099, 0.8867], ["C", "2a", 0.2006, 0.568, 0.7098], ["C", "2a", 0.2419, 0.8731, 0.6114], ["C", "2a", 0.2704, 0.4217, 0.7781], ["C", "2a", 0.3298, 0.758, 0.6744], ["C", "2a", 0.33, 0.6117, 0.839], ["C", "2a", 0.3336, 0.9567, 0.9562], ["C", "2a", 0.4892, 0.4626, 0.0912], ["C", "2a", 0.4895, 0.2868, 0.1501], ["H", "2a", 0.0352, 0.3981, 0.466], ["H", "2a", 0.0148, 0.775, 0.9833], ["H", "2a", 0.0946, 0.0694, 0.8257], ["H", "2a", 0.2661, 0.0641, 0.4023], ["H", "2a", 0.3388, 0.0908, 1.0025], ["H", "2a", 0.3499, 0.285, 0.1864], ["H", "2a", 0.3504, 0.6027, 0.0819], ["H", "2a", 0.4047, 0.2761, 0.7679], ["H", "2a", 0.4962, 0.8143, 0.6951], ["O", "2a", 0.0137, 0.9305, 0.1319], ["S", "2a", 0.1523, 0.7585, 0.2653], ["Br", "2a", 0.4147, 0.136, 0.5623]], "relaxed_in": "r²SCAN+rVV10", "starting_structure": "a measured one from the Crystallography Open Database"}, "ground_state": {"method": "r²SCAN+rVV10", "program": "dft", "energy_above_hull_meV_per_atom": 211, "band_gap_eV": 3.3, "magnetic_order": "none"}, "notes_on_the_results": {"notes": ["Spin–orbit coupling doesn't change the gap in r²SCAN on this structure, and so is taken not to change HSE06's."]}, "run_times": {"this_property": ["HSE06 single point with band energies (52 atoms, 12 k-points, bands at 9 k-points): 71 s on 16 vCPUs (Intel Xeon).", "r²SCAN single point, 2 runs (52 atoms): 15 s (18 k-points) and 36 s (84 k-points) on 16 vCPUs (Intel Xeon).", "r²SCAN single point with band energies, 3 runs (52 atoms, 18 k-points): from 34 s (bands at 56 k-points) to 40 s (bands at 51 k-points) on 16 vCPUs (Intel Xeon), summing to 1.8 min.", "r²SCAN+SOC single point with band energies (52 atoms, 18 k-points, with a search for the band edges over many further k-points): 4.9 min on 16 vCPUs (Intel Xeon).", "Together these used 2.3 vCPU-hours.", "Of these, the runs added for a study of the band edges with spin–orbit coupling (methods run: r²SCAN, r²SCAN+SOC) used 2.0 vCPU-hours.", "A calculation may also rest on runs that weren't added for it."]}}